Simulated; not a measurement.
{"formula": "La2Pt4AuGe3", "space_group": "P-4m2", "property": "Mössbauer parameters", "of": {"nucleus": "197Au"}, "method": {"name": "r²SCAN", "program": "dft", "known_error": "Those of linear gold(I) were 11 to 38% too small, and those of square-planar gold(III) up to 1.9 mm/s off, most of all where the measured one is near zero."}, "notes": ["Spin–orbit coupling is left out, which can move the gradients at and beside Pt and Au. In our tests it moved some heavy elements' by next to nothing, and Bi's in Bi₂Se₃ by over half.", "The line was fitted to shifts from −1.47 to +2.45 mm/s, so one outside that range may be further off."], "structure": {"cell": {"a": 4.387, "c": 10.368}, "sites": [["La", "2g", 0, 0.5, 0.2554], ["Pt", "1a", 0, 0, 0], ["Pt", "1b", 0.5, 0.5, 0], ["Pt", "2g", 0, 0.5, 0.6446], ["Au", "1c", 0.5, 0.5, 0.5], ["Ge", "1d", 0, 0, 0.5], ["Ge", "2g", 0, 0.5, 0.8774]], "relaxed_in": "r²SCAN", "starting_structure": "a calculated one from the Alexandria database"}, "values": {"sites": {"Au": {"isomer_shift_mm_per_s": null, "quadrupole_splitting_mm_per_s": 1.2, "Vzz_1e21_V_per_m2": 11.3, "asymmetry": 0, "Vzz_axis": "along c"}}}, "ground_state": {"method": "r²SCAN", "program": "dft", "energy_above_hull_meV_per_atom": 60, "magnetic_order": "none"}, "notes_on_the_results": {"notes": ["The parameters are for atoms at rest. Velocities are for the γ ray of 77.3 keV. The splitting has the sign of eQVzz, for the ground level's tabulated quadrupole moment Q of +547 mb (Stone, IAEA, INDC(NDS)-0833, 2021).", "At Au the isomer shift comes out as +2.81 mm/s.", "By Löwdin's projections in the DFT code, Au's d orbitals hold 9.64 electrons, and dxy + dx²−y² − (dxz + dyz)/2 − dz² is +0.01, with z along the axis of Vzz. These counts move charge from anions to cations, so they compare only between sites with like neighbours, and to about 0.03 electron. A positive imbalance makes Vzz more positive, but uneven p orbitals, which aren't counted, often outweigh it.", "The isomer shift is against a source in Pt, from the density at the nucleus by a straight line that is fitted to the measured shifts of 12 sites. It misses those by nearly a fifth of their range, so the shift isn't given as a value."]}, "run_times": {"this_property": ["r²SCAN single point with electric field gradients (10 atoms, 1,960 k-points): 1.7 min on 4 vCPUs (Intel Xeon).", "r²SCAN single point with electric field gradients on a coarser k-mesh as a check (10 atoms, 968 k-points): 53 s on 4 vCPUs (Intel Xeon).", "r²SCAN single point (10 atoms, 432 k-points): 53 s on 4 vCPUs (AMD EPYC).", "Together these used 14 vCPU-minutes."]}}